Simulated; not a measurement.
{"formula": "BaPd3Ga2", "space_group": "P6/mmm", "property": "relaxed structure and formation energy", "method": {"name": "r²SCAN", "program": "dft", "known_error": "On alloys and other crystals with few anions or none in our tests, it missed measured formation enthalpies by 0.05 eV per atom and volumes by 1.5% on average. Its competing phases and elements may have used any of our builds. Put on one zero, their energies agreed within 0.13 meV per atom in nine of ten, but about one magnetic run in fifty ended in another state."}, "notes": ["A learned potential took the relaxation's first steps, and DFT finished it. No distortion of lower symmetry was looked for, except any that an order of spins or orbitals brings, so the crystal may be unstable against one.", "The hull is built from a list of measured and predicted phases of these elements, in the same method. Most of those were relaxed by a learned potential and then loosely by DFT, which in a few left the potential's cell as it was.", "In our tests the cohesive energies of 22 transition metals missed by 0.4 eV per atom on average, and a compound carries its elements' errors in proportion.", "The states at the Fermi level are averaged over about 0.1 eV.", "The formation energy is relative to bcc Ba, fcc Pd (ferromagnetic in r²SCAN, unlike the real metal; the moments lower that metal by about 10 meV per Pd atom) and α-Ga."], "structure": {"cell": {"a": 5.818, "c": 3.944}, "sites": [["Ba", "1a", 0, 0, 0], ["Pd", "3g", 0.5, 0, 0.5], ["Ga", "2c", "1/3", "2/3", 0]], "relaxed_in": "r²SCAN", "before_relaxation": {"source": "a calculated one from the Alexandria database", "space_group": "P6/mmm", "cell": {"a": 5.848, "c": 4.006}, "sites": [["Ba", "1a", 0, 0, 0], ["Pd", "3g", 0.5, 0, 0.5], ["Ga", "2c", "1/3", "2/3", 0]]}}, "values": {"formation_energy_eV_per_atom": -0.773, "energy_above_hull_meV_per_atom": 0, "cohesive_energy_eV_per_atom": 4.11, "band_gap_eV": 0.0, "states_at_fermi_level_per_eV_per_atom": 0.22, "unenhanced_sommerfeld_coefficient_mJ_per_K2_per_mol_of_atoms": 0.53, "density_g_per_cm3": 8.56, "volume_Å3_per_atom": 19.27, "magnetic_order": "none", "dimensions_of_bonding": 3, "is_polar": false, "nearest_neighbours_Å": {"Pd–Ga": 2.59, "Ba–Ga": 3.36}, "neighbours": {"Ba": "6 Ga at 3.36 Å, 12 Pd at 3.51 Å and 2 Ba at 3.94 Å", "Pd": "4 Ga at 2.59 Å, 4 Pd at 2.91 Å and 4 Ba at 3.51 Å", "Ga": "6 Pd at 2.59 Å, 3 Ba at 3.36 Å and 3 Ga at 3.36 Å"}, "lowest_mixture_of_other_formulas": [{"formula": "BaPd6Ga4", "space_group": "P-6m2", "share_of_atoms": 0.367, "formation_energy_eV_per_atom": -0.699, "structure_is_from": "Alexandria"}, {"formula": "Ba2Pd5Ga4", "space_group": "Fmmm", "share_of_atoms": 0.367, "formation_energy_eV_per_atom": -0.733, "structure_is_from": "Alexandria"}, {"formula": "BaPd2Ga", "space_group": "Pmmn", "share_of_atoms": 0.267, "formation_energy_eV_per_atom": -0.732, "structure_is_from": "Alexandria"}], "energy_above_that_mixture_meV_per_atom": -53}, "notes_on_the_results": {"notes": ["Another structure of this formula, one from our own calculations in space group Imma, lies 3 meV per atom below the crystal, which counts as a tie, and has nearly the same volume.", "The relaxed crystal is itself among the listed phases, one from Alexandria.", "No lower state came from starting with parallel spins."]}, "run_times": {"relaxation_and_ground_state": ["The learned potential PET-MAD, first guess at the structure, which DFT may not use (6 atoms): 9 s on 4 vCPUs (AMD EPYC).", "r²SCAN single point, 5 runs (6 atoms): from 9 s (96 k-points, spin-polarised) to 16 s (1,053 k-points) on 4 vCPUs (AMD EPYC), summing to 55 s.", "r²SCAN relaxation (6 atoms, 490 k-points, 7 steps): 19 s on 4 vCPUs (AMD EPYC).", "r²SCAN relaxation (6 atoms, 1,053 k-points, 4 steps): 9 s on 16 vCPUs (AMD EPYC).", "r²SCAN single point with band energies (6 atoms, 490 k-points, bands at 185 k-points): 17 s on 4 vCPUs (AMD EPYC).", "Together these used 9.1 vCPU-minutes."]}}